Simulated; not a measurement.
{"property": "core-level binding energies and their shifts (XPS)", "surface": "bare RuAl(110)", "species": "SiH(NMe2)3 (tris(dimethylamino)silane), adsorbed whole. 2 of its N are each bonded to 1 Ru of the surface.", "structure_from": "r²SCAN+rVV10 in our DFT code relaxed it, after a search with a learned potential. It's the lowest structure found in which the adsorbate stays whole, but the search also met a lower product of a reaction. In that functional it lies at -1.62 eV from the clean slab and the free adsorbate.", "series": ["Core levels after adsorption of the dimethylaminosilanes on bare RuAl(110), changing the number of amino groups", "Core levels after adsorption of SiH(NMe2)3 on bare silicides and aluminides, changing the compound"], "slab": "The slab was cut from the bulk crystal, with 4 atomic layers. The lowest 2 are held at the bulk's places. Here its cell has 32 Ru, 32 Al, Si, 19 H, 6 C and 3 N in all, on 1.00 nm², which makes 1.00 of the added species per nm².", "definition": "A binding energy is the energy that takes one electron out of that atom's core shell, with the other electrons relaxed and the nuclei held, as in the main line of an X-ray photoelectron spectrum (XPS). It counts from the Fermi level. For a shift from a gas, the clean face's work function is added. A shift is this line less the other, so that a positive one is a higher binding energy. Its initial-state part is the change in the depth of the shell's Kohn–Sham level without a hole, and its final-state part is the rest, which is negative where the hole is better screened. Satellites, multiplets and vibrations are left out.", "method": "Plane-wave PAW DFT in VASP 6.6.1, in r²SCAN, RPBE and PBEsol, all on that one structure, with a cutoff of 450 eV, real-space projectors, Gaussian smearing of 0.15 eV, a Γ-centred 3×3 mesh, and the Coulomb kernel cut off across the vacuum. The PAW files are Ru, Al_GW, Si_GW, H, C and N_GW. Each energy is the difference of two self-consistent total energies, with and without the hole (ΔSCF). The hole is spherical and has no spin, and the rest of the core is frozen. The runs have no spin. The electron goes to the Fermi level. Our own classical correction, for a charge and its mirror image with the calculated dipole, takes out the repulsion of the hole's periodic images. Charges are Bader's, from critic2, and count the hole's own. They're only a rough guide to a shift, since a hole makes its atom's basin swell, and the border between two atoms of one element moves easily. So a species' gain of Bader electrons overstates what the hole draws from the slab, most of all where its atom is bonded to the surface. A bond here is a distance within about 0.4 Å of the sum of two covalent radii.", "scale": "The calculation gives only differences, so each functional is made to match one measured line of each element, which no shift depends on: Si 2p3/2 at 107.1 eV in SiH4 gas (our estimate from the 107.3 eV that Ozaki et al., 2016 give for Si 2p, which we take for the doublet's centre); N 1s at 405.52 eV in NH3 gas (as given by Jana and Herbert, 2023); C 1s at 290.84 eV in CH4 gas (as given by Wang and Chong, 2025); Ru 3d5/2 at 280 eV from the Fermi level in ruthenium (as given by the X-Ray Data Booklet); Al 2p3/2 at 72.7 eV from the Fermi level in aluminium (as given by Preobrajenski et al., 2021).", "known_errors": "Our lab check was on faces of metals, clean and with atoms or small molecules. r²SCAN missed 19 measured shifts of the substrate's own top atoms by 0.07 eV on average, or 20% of their mean size (RPBE by 0.06 eV and PBEsol by 0.06 eV), and by 0.1 at most, and had the right sign in 15 of the 15 of 0.2 eV or more. It missed 34 binding energies by 0.20 eV on average, or 0.05% (RPBE by 0.26 eV and PBEsol by 0.27 eV), and by 0.7 at most. In a change of those from one species or surface to another it missed by 0.29 eV, or 23% of the changes' mean size. That met our own marks. It had no case like this one, with such a species on this sort of substrate, so these values' errors may be larger. The scale of Ru and Al is set in a metallic crystal, and carries over to other materials less well. On such scales r²SCAN's binding energies of gases were off from measurements by -0.1 to +0.1 eV for Sn, -1.2 to -0.3 eV for Ti, -1.1 to -0.3 eV for Cr, +0.3 to +0.4 eV for Fe and +0.2 to +0.9 eV for Co (at most 0.3%), and no other element was tested. A distance between such a line and another element's has that error too, and shifts between like compounds should be surer. On the molecules by which we chose the PAW files, r²SCAN's shifts differed on average from those of all-electron PySCF, whose whole core relaxes, by 0.18 eV for Si (7%; 6 molecules; 0.11 eV in the final-state part alone), 0.04 eV for N (1%; 8 molecules; 0.02 eV in the final-state part alone), 0.05 eV for C (1%; 10 molecules; 0.03 eV in the final-state part alone), 0.34 eV for Ru (5%; 3 molecules; 0.07 eV in the final-state part alone) and 0.15 eV for Al (6%; 6 molecules; 0.09 eV in the final-state part alone). In tests on Al, Cu or Ru, a line moved by 0.02 eV on average and 0.07 at most with the holes twice as far apart, at the same coverage (6 holes, in PBEsol); by 0.01 eV on average and 0.02 at most with a finer k-mesh (6 holes, in PBEsol); by 0.04 eV on average and 0.14 at most with a cutoff of 600 eV and exact projectors (6 holes, in r²SCAN). At the top of a tall species the holes' distance moved one by 0.11 eV. No thicker slab of a metal was tested. No shift of a surface species from a free molecule was checked against measurements, and such a one also has the error of the face's vacuum level. The lines are for this coverage, and include the field of the species in the other cells. In three PBEsol tests outside metals, a quarter of the coverage moved a line by 0.14 to 0.37 eV, or 14 to 27% of the species' change to the vacuum level. A line also depends on its structure: bonds 0.02 Å shorter moved one molecule's Hf 4f by 0.22 eV.", "substrate": {"about": "Its own lines are of a hole in a supercell of 128 atoms of the bulk crystal, at the slab's calculated lattice. The scales' crystals have lattices of their own, so even a pure metal's line can differ a little from the one that sets its scale.", "binding_energy_eV": {"Ru 3d5/2": {"r²SCAN": 278.67, "RPBE": 278.71, "PBEsol": 278.68}, "Al 2p3/2": {"r²SCAN": 71.62, "RPBE": 71.71, "PBEsol": 71.67}}, "clean_face's_work_function_eV": {"r²SCAN": 4.75, "RPBE": 4.58, "PBEsol": 4.8}, "work_function_with_the_species_in_r²SCAN_eV": 2.99}, "lines": [{"line": "Si 2p3/2", "atom": "Si1", "which_is": "Si in SiH(NMe2)3, bonded to H and 3 N", "atoms_like_it_with_itself": 1, "bond_lengths_ang": {"H": [1.47], "N": [1.72, 1.79, 1.79]}, "height_over_the_clean_face's_outermost_heavy_atom_ang": 3.0, "doubt": "With a hole in every cell the work function is under 2 eV, so the species probably draws too many electrons. In one such test, putting the holes twice as far apart cut those by 30%, and the line by 0.11 eV.", "binding_energy_eV": {"r²SCAN": 101.93, "RPBE": 101.89, "PBEsol": 101.79}, "shifts": [{"from": "free SiH(NMe2)3's Si bonded to H and 3 N", "eV": {"r²SCAN": 0.52, "RPBE": 0.4, "PBEsol": 0.51}, "initial-state_part_in_r²SCAN_eV": 2.48, "final-state_part_in_r²SCAN_eV": -1.96}], "in_r²SCAN": {"bader_charge_without_and_with_the_hole_e": [2.93, 2.51], "species'_gain_of_bader_electrons_with_the_hole": 0.52, "correction_for_the_hole's_images_already_included_eV": -0.07}}, {"line": "N 1s", "atom": "N2", "which_is": "N in SiH(NMe2)3, bonded to 2 C and Si, and to Ru of the surface", "atoms_like_it_with_itself": 2, "bond_lengths_ang": {"C": [1.48, 1.49], "Si": [1.79], "surface Ru": [2.32]}, "height_over_the_clean_face's_outermost_heavy_atom_ang": 2.5, "doubt": "With a hole in every cell the work function is under 2 eV, so the species probably draws too many electrons. In one such test, putting the holes twice as far apart cut those by 30%, and the line by 0.11 eV.", "binding_energy_eV": {"r²SCAN": 399.7, "RPBE": 399.72, "PBEsol": 399.82}, "shifts": [{"from": "free SiH(NMe2)3's N bonded to 2 C and Si", "eV": {"r²SCAN": 0.7, "RPBE": 0.61, "PBEsol": 0.72}, "initial-state_part_in_r²SCAN_eV": 3.01, "final-state_part_in_r²SCAN_eV": -2.31}], "in_r²SCAN": {"bader_charge_without_and_with_the_hole_e": [-1.44, -1.31], "species'_gain_of_bader_electrons_with_the_hole": 0.44, "correction_for_the_hole's_images_already_included_eV": -0.05}}, {"line": "C 1s", "atom": "C3", "which_is": "C in SiH(NMe2)3, bonded to 3 H and N", "atoms_like_it_with_itself": 6, "bond_lengths_ang": {"H": [1.09, 1.09, 1.1], "N": [1.48]}, "height_over_the_clean_face's_outermost_heavy_atom_ang": 3.1, "doubt": "With a hole in every cell the work function is under 2 eV, so the species probably draws too many electrons. In one such test, putting the holes twice as far apart cut those by 30%, and the line by 0.11 eV.", "binding_energy_eV": {"r²SCAN": 286.03, "RPBE": 285.99, "PBEsol": 285.94}, "shifts": [{"from": "free SiH(NMe2)3's C bonded to 3 H and N (the one at 291.19 eV in r²SCAN, 1.45 Å from its heavy neighbour)", "eV": {"r²SCAN": -0.41, "RPBE": -0.54, "PBEsol": -0.44}, "initial-state_part_in_r²SCAN_eV": 1.73, "final-state_part_in_r²SCAN_eV": -2.14}], "in_r²SCAN": {"bader_charge_without_and_with_the_hole_e": [0.24, -0.82], "species'_gain_of_bader_electrons_with_the_hole": 0.44, "range_of_the_like_atoms'_initial-state_shifts_from_this_one_eV": [-0.04, 0.19], "correction_for_the_hole's_images_already_included_eV": -0.05}}, {"line": "N 1s", "atom": "N4", "which_is": "N in SiH(NMe2)3, bonded to 2 C and Si", "atoms_like_it_with_itself": 1, "bond_lengths_ang": {"C": [1.45, 1.45], "Si": [1.72]}, "height_over_the_clean_face's_outermost_heavy_atom_ang": 4.8, "doubt": "With a hole in every cell the work function is under 2 eV, so the species probably draws too many electrons. In one such test, putting the holes twice as far apart cut those by 30%, and the line by 0.11 eV. The hole draws much of an electron from the slab, although it lies over 4 Å above the surface. That state may be weak in a spectrum, whose main line would then lie higher.", "binding_energy_eV": {"r²SCAN": 399.67, "RPBE": 399.65, "PBEsol": 399.74}, "shifts": [{"from": "free SiH(NMe2)3's N bonded to 2 C and Si", "eV": {"r²SCAN": 0.66, "RPBE": 0.52, "PBEsol": 0.61}, "initial-state_part_in_r²SCAN_eV": 1.95, "final-state_part_in_r²SCAN_eV": -1.29}], "in_r²SCAN": {"bader_charge_without_and_with_the_hole_e": [-1.55, -1.32], "species'_gain_of_bader_electrons_with_the_hole": 0.53, "correction_for_the_hole's_images_already_included_eV": -0.18}}, {"line": "Ru 3d5/2", "atom": "Ru5", "which_is": "surface Ru bonded to 6 Al and 4 Ru, and to N of the species", "atoms_like_it_with_itself": 2, "bond_lengths_ang": {"Al": [2.58, 2.59, 2.59, 2.59, 2.67, 2.68], "Ru": [2.97, 3.02, 3.09, 3.1], "species N": [2.32]}, "height_over_the_clean_face's_outermost_heavy_atom_ang": 0.2, "binding_energy_eV": {"r²SCAN": 278.83, "RPBE": 278.85, "PBEsol": 278.85}, "shifts": [{"from": "the substrate's own line", "eV": {"r²SCAN": 0.16, "RPBE": 0.14, "PBEsol": 0.16}, "initial-state_part_in_r²SCAN_eV": 0.27, "final-state_part_in_r²SCAN_eV": -0.11}], "in_r²SCAN": {"bader_charge_without_and_with_the_hole_e": [-1.52, -1.38], "correction_for_the_hole's_images_already_included_eV": 0.0}}], "agreement_of_the_functionals": {"shifts_whose_sign_they_agree_on": 5, "shifts_whose_sign_they_disagree_on": 0, "their_mean_span": "0.10 eV, or 21% of the shifts' mean size"}, "clean_face's_top_atoms'_binding_energies_in_r²SCAN_eV": ["Ru bonded to 6 Al and 4 Ru, 0.0 Å deep: 278.53", "Ru bonded to 8 Al and 6 Ru, 2.1 Å deep: 278.81"], "structure": {"about": "In Å, with z along the outward normal. The atoms with lines are numbered, and the rest of the species and the slab's nearest atoms follow.", "cell_ang": [[11.907, 0.0, 0.0], [-5.954, 8.42, 0.0], [0.0, 0.0, 23.0]], "atoms": ["Si1 0.00 0.00 0.00", "N2 -1.52 0.79 -0.53", "C3 -1.76 2.14 0.02", "N4 0.00 -0.18 1.72", "Ru5 1.51 0.72 -2.85", "H 0.00 -1.39 -0.48", "C 2.62 -0.07 0.00", "N 1.52 0.78 -0.53", "C 1.77 2.13 0.02", "H 2.47 -1.12 -0.28", "H 2.67 0.00 1.10", "H 3.56 0.26 -0.43", "H 1.78 2.12 1.11", "H 1.03 2.85 -0.34", "H 2.75 2.47 -0.32", "C 0.00 -1.50 2.32", "C 0.00 0.87 2.72", "H 0.00 -2.27 1.55", "H -0.89 -1.64 2.95", "H 0.88 -1.64 2.96", "H -0.89 0.79 3.37", "H 0.00 1.86 2.28", "H 0.88 0.79 3.38", "C -2.62 -0.06 0.00", "H -1.02 2.85 -0.34", "H -1.78 2.12 1.11", "H -2.74 2.49 -0.33", "H -3.56 0.28 -0.43", "H -2.47 -1.11 -0.28", "H -2.67 0.01 1.10", "Ru -1.51 0.72 -2.85", "Al 2.99 2.82 -3.08", "Al 0.00 -1.38 -3.07", "Al 0.01 2.81 -3.09", "Al 2.98 -1.40 -3.07", "Al 0.00 0.71 -5.05", "Al 2.96 0.71 -5.11", "Al -2.98 2.83 -3.07", "Ru 4.48 0.71 -3.04", "Ru -4.47 0.71 -3.04", "Al 2.98 7.02 -3.08", "Ru 1.50 2.80 -5.13", "Ru 1.49 -1.38 -5.13", "Ru 1.49 4.92 -3.04", "Ru 4.47 -3.50 -3.05"]}, "run_times": ["the ground state of a slab in VASP, in PBEsol and then RPBE and then r²SCAN (93 atoms): 1,178 s on 16 vCPUs (Intel Xeon).", "a core hole of a slab in VASP, in PBEsol and then RPBE and then r²SCAN, 5 runs (93 atoms): 1,094 to 2,206 s each on 16 vCPUs (AMD EPYC, Intel Xeon)."]}